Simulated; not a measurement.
{"formula": "SrIr4In6", "space_group": "I-42m", "property": "electric field gradients and quadrupole couplings", "method": {"name": "r²SCAN", "program": "dft", "known_error": "These runs use's own PAW data, which differ from the ground state's."}, "notes": ["The gradients are for atoms at rest. Vzz is the tensor's principal value of largest size. A coupling is the size of eQVzz/h, for the isotope's tabulated quadrupole moment Q (Stone, IAEA, INDC(NDS)-0833, 2021). A site's number counts its element's sites in the structure's order.", "Spin–orbit coupling is left out, which can move the gradients at and beside Ir and In. In our tests it moved some heavy elements' by next to nothing, and Bi's in Bi₂Se₃ by over half.", "At Sr, In1 and In2, a coarser mesh of k-points may change the gradient by up to a quarter, or by 0.04 × 10²¹ V/m² where it is small."], "values": {"sites": {"Sr": {"Vzz_1e21_V_per_m2": 8.58, "asymmetry": 0.0, "isotope": "87Sr", "quadrupole_coupling_size_MHz": 63.3, "highest_NQR_line_MHz": 10.5}, "Ir": {"Vzz_1e21_V_per_m2": 19.7, "asymmetry": 0.14, "Vzz_axis": "at 77° to its shortest bond (to In)", "isotope": "191Ir", "quadrupole_coupling_size_MHz": 389, "highest_NQR_line_MHz": 195}, "In1": {"Vzz_1e21_V_per_m2": -20.7, "asymmetry": 0.72, "isotope": "115In", "quadrupole_coupling_size_MHz": 386, "highest_NQR_line_MHz": 61.6}, "In2": {"Vzz_1e21_V_per_m2": -27.9, "asymmetry": 0.39, "isotope": "115In", "quadrupole_coupling_size_MHz": 522, "highest_NQR_line_MHz": 85.9}}}, "structure": {"cell": {"a": 6.981, "c": 9.975}, "sites": [["Sr", "2a", 0, 0, 0], ["Ir", "8i", 0.1647, 0.1647, 0.4223], ["In", "4c", 0, 0.5, 0], ["In", "8i", 0.1842, 0.1842, 0.7082]], "relaxed_in": "r²SCAN", "starting_structure": "a calculated one from the Alexandria database"}, "ground_state": {"method": "r²SCAN", "program": "dft", "energy_above_hull_meV_per_atom": 32, "magnetic_order": "none"}, "notes_on_the_results": {"notes": ["Among the atoms of Ir, Vzz lies along 4 different directions.", "By Löwdin's projections in the DFT code, Ir's d orbitals hold 8.20 electrons, and dxy + dx²−y² − (dxz + dyz)/2 − dz² is −0.08, with z along the axis of Vzz. These counts move charge from anions to cations, so they compare only between sites with like neighbours, and to about 0.03 electron. A positive imbalance makes Vzz more positive, but uneven p orbitals, which aren't counted, often outweigh it.", "The gradient at Ir is less sure than the known error says."]}, "run_times": {"this_property": ["r²SCAN single point with electric field gradients (11 atoms, 9×9×9 k-mesh): 71 s on 4 vCPUs (Intel Xeon).", "r²SCAN single point with electric field gradients on a coarser k-mesh as a check (11 atoms, 7×7×7 k-mesh): 31 s on 4 vCPUs (Intel Xeon).", "r²SCAN single point (11 atoms, 7×7×7 k-mesh): 44 s on 4 vCPUs (AMD EPYC).", "Together these used 9.7 vCPU-minutes."]}}